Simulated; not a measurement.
{"formula": "Ca6Au5Ge", "space_group": "Cmmm", "property": "relaxed structure and formation energy", "method": {"name": "r²SCAN", "program": "dft", "known_error": "On alloys and other crystals with few anions or none in our tests, it missed measured formation enthalpies by 0.05 eV per atom and volumes by 1.5% on average. Its competing phases and elements may have used any of our builds. Put on one zero, their energies agreed within 0.13 meV per atom in nine of ten, but about one magnetic run in fifty ended in another state."}, "notes": ["A learned potential took the relaxation's first steps, and DFT finished it. No distortion of lower symmetry was looked for, except any that an order of spins or orbitals brings, so the crystal may be unstable against one.", "The values with spin–orbit coupling rest on a further run, with no atom moved. All the others leave it out.", "The hull is built from a list of measured and predicted phases of these elements, in the same method. Most of those were relaxed by a learned potential and then loosely by DFT, which in a few left the potential's cell as it was.", "In our tests the cohesive energies of 22 transition metals missed by 0.4 eV per atom on average, and a compound carries its elements' errors in proportion.", "The states at the Fermi level are averaged over about 0.1 eV.", "A label such as Ca1 counts that element's sites, in the structure's order.", "The formation energy is relative to fcc Ca, fcc Au and diamond Ge.", "Our list of phases has no other structure of this formula, so none was compared."], "structure": {"cell": {"a": 5.063, "b": 15.185, "c": 7.349}, "sites": [["Ca", "4k", 0, 0, 0.2509], ["Ca", "8n", 0, 0.3348, 0.2522], ["Au", "2b", 0.5, 0, 0], ["Au", "4i", 0, 0.1676, 0], ["Au", "4j", 0, 0.1666, 0.5], ["Ge", "2c", 0.5, 0, 0.5]], "relaxed_in": "r²SCAN", "before_relaxation": {"source": "a calculated one from the Alexandria database", "space_group": "P2/m", "cell": {"a": 5.14, "b": 7.298, "c": 8.125, "beta": 107.69}, "sites": [["Ca", "2i", 0, 0.2514, 0], ["Ca", "4o", 0.334, 0.2517, 0.6685], ["Au", "1d", 0.5, 0, 0], ["Au", "2m", 0.1672, 0, 0.3354], ["Au", "2n", 0.1671, 0.5, 0.3334], ["Ge", "1e", 0.5, 0.5, 0]]}}, "values": {"formation_energy_eV_per_atom": -0.793, "energy_above_hull_meV_per_atom": 44, "cohesive_energy_eV_per_atom": 3.58, "band_gap_eV": 0.0, "states_at_fermi_level_per_eV_per_atom": 0.48, "unenhanced_sommerfeld_coefficient_mJ_per_K2_per_mol_of_atoms": 1.14, "density_g_per_cm3": 7.63, "volume_Å3_per_atom": 23.54, "magnetic_order": "none", "formation_energy_with_spin_orbit_eV_per_atom": -0.793, "band_gap_with_spin_orbit_eV": 0.0, "states_at_fermi_level_with_spin_orbit_per_eV_per_atom": 0.44, "dimensions_of_bonding": 3, "is_polar": false, "nearest_neighbours_Å": {"Ca–Ge": 3.1, "Ca–Au": 3.12}, "neighbours": {"Ca1": "6 Au (2 at 3.12, 2 at 3.13 and 2 at 3.14 Å), 2 Ge at 3.12 Å and 6 Ca (4 at 3.56, 1 at 3.66 and 1 at 3.69 Å)", "Ca2": "1 Ge at 3.10 Å, 7 Au (3 at 3.12 and 4 at 3.14 Å) and 6 Ca at 3.56 to 3.71 Å", "Au1": "8 Ca (4 at 3.12 and 4 at 3.13 Å) and 4 Au at 3.59 Å", "Au2": "8 Ca at 3.14 Å and 6 Au (2 at 3.56, 2 at 3.59 and 2 at 3.67 Å)", "Au3": "8 Ca (6 at 3.12 and 2 at 3.14 Å), 2 Ge at 3.58 Å and 4 Au (2 at 3.58 and 2 at 3.67 Å)", "Ge": "8 Ca (4 at 3.10 and 4 at 3.12 Å)"}, "lowest_mixture_of_other_formulas": [{"formula": "CaAu", "space_group": "P2_1/m", "share_of_atoms": 0.833, "formation_energy_eV_per_atom": -0.853, "structure_is_by_analogy": true}, {"formula": "CaGe", "space_group": "Cmcm", "share_of_atoms": 0.167, "formation_energy_eV_per_atom": -0.757, "structure_is_from": "the Materials Project"}], "energy_above_that_mixture_meV_per_atom": 44}, "notes_on_the_results": {"notes": ["The crystal's relaxation began in space group P2/m with 12 atoms in the primitive cell, and ended within 0.03 Å of the higher symmetry of space group Cmmm.", "The relaxed crystal is itself among the listed phases, one from Alexandria.", "No lower state came from starting with parallel spins. The first, coarse run had moments, which died in the relaxation."]}, "run_times": {"relaxation_and_ground_state": ["The learned potential PET-MAD, first guess at the structure, which DFT may not use (12 atoms): 17 s on 4 vCPUs (AMD EPYC).", "r²SCAN single point, 2 runs (12 atoms): 14 s (126 k-points, light settings) and 23 s (40 k-points, spin-polarised) on 4 vCPUs (AMD EPYC).", "r²SCAN single point, 2 runs (12 atoms, 126 k-points, spin-polarised, light settings): 12 to 13 s each on 16 vCPUs (AMD EPYC).", "r²SCAN relaxation, 3 runs (12 atoms): from 22 s (300 k-points, 4 steps) to 33 s (144 k-points, spin-polarised, 7 steps) on 16 vCPUs (AMD EPYC), summing to 86 s.", "r²SCAN single point with band energies (12 atoms, 162 k-points, bands at 248 k-points): 16 s on 16 vCPUs (AMD EPYC).", "r²SCAN single point with density of states (12 atoms, 72 k-points, 576-point k-mesh for the density of states): 16 s on 16 vCPUs (AMD EPYC).", "r²SCAN+SOC single point with density of states (12 atoms, 72 k-points, 576-point k-mesh for the density of states): 72 s on 16 vCPUs (AMD EPYC).", "Together these used 61 vCPU-minutes."]}}